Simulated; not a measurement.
{"formula": "RhNbO4", "space_group": "P2/c", "property": "lattice thermal conductivity", "of": {"temperature_K": 300}, "method": {"name": "the phonons' Boltzmann equation with three-phonon, four-phonon and isotope scattering, and wave-like tunnelling between branches, on forces from r²SCAN", "program": "The DFT code, phono3py 4.13 and FourPhonon 1.3, with our own scripts for the force constants", "known_error": "In our test of r²SCAN near 300 K on 44 crystals that are bonded in three dimensions, it lay typically 13% above single crystals' measured values and 50% above polycrystals', and one in ten was off by a factor of 2."}, "notes": ["The conductivity is a mean over directions, for the perfect lattice as it is at 0 K, whether or not that survives to this temperature.", "The force constants were fitted to the forces in 118 randomly displaced supercells, with Born charges found by perturbation theory with r²SCAN.", "The strongest bonds set the cubic forces' share, which says little of a loosely held atom.", "The carriers' medians are weighted by the heat that each mode carries, and that of the free path needn't be the product of the other two. These medians follow whichever modes still carry the heat, so more scattering can raise them.", "Branches are counted from the lowest at each wavevector.", "The phonons' mesh has 891 wavevectors, and a listed mode's share of the heat is that of all its equivalent wavevectors together. The modes nearest Γ also stand for the longer waves that the mesh misses, so their shares, and those of the lowest frequencies, depend on the mesh.", "Tunnelling between branches is in the conductivity, and is left out of the shares of the heat and of the medians.", "The crystal is taken as perfectly ordered, and any mixing of its elements on one kind of site, as in a solid solution, would usually lower the conductivity, and greatly if their masses differ widely.", "Wavevectors q are in the reciprocal axes of the conventional cell."], "caution": "The crystal's structure or ground state is in some doubt; see the notes after the results.", "values": {"conductivity_W_per_m_K": 14, "conductivity_by_axis_W_per_m_K": {"a": 12, "b": 11, "c": 20}, "principal_conductivities_W_per_m_K": [11, 12, 20], "isotopically_pure_conductivity_W_per_m_K": 14, "conductivity_in_100_nm_grains_W_per_m_K": 8.4, "conductivity_by_axis_within_one_100_nm_grain_W_per_m_K": {"a": 7.0, "b": 6.7, "c": 12}, "frequency_below_which_heat_is_carried_in_100_nm_grains_cm-1": {"50%": 113, "90%": 273}, "percent_of_heat_by_the_lowest_three_branches_in_100_nm_grains": 61, "lattice_thermal_diffusivity_mm2_per_s": 5.2, "isochoric_heat_capacity_MJ_per_m3_K": 2.78, "heat_carriers": {"median_free_path_nm": 61, "median_speed_km_per_s": 3.5, "median_lifetime_ps": 14, "percent_of_heat_capacity_that_carries_half_the_heat": 0.88}, "frequency_below_which_heat_is_carried_cm-1": {"50%": 78, "90%": 212}, "percent_of_heat_by_frequency_cm-1": {"0 to 50": 28, "50 to 100": 35, "100 to 150": 16, "150 to 200": 9, "200 to 250": 4, "250 to 300": 3, "over 300": 5}, "percent_of_heat_by_branch": {"1": 27, "2": 23, "3": 26, "4": 4, "5": 4, "6": 2, "7 to 36": 14}, "modes_that_carry_the_most_heat": [{"branch": 3, "at": "q = (0, 0, 1/9)", "equivalent_wavevectors": 2, "frequency_cm-1": 57, "speed_km_per_s": 7.9, "lifetime_ps": 53, "percent_of_heat": 3.4}, {"branch": 3, "at": "q = (1/11, 0, 0)", "equivalent_wavevectors": 2, "frequency_cm-1": 41, "speed_km_per_s": 6.2, "lifetime_ps": 84, "percent_of_heat": 2.9}, {"branch": 1, "at": "q = (0, 0, 1/9)", "equivalent_wavevectors": 2, "frequency_cm-1": 27, "speed_km_per_s": 3.8, "lifetime_ps": 160, "percent_of_heat": 2.3}, {"branch": 1, "at": "q = (1/11, 1/9, 0)", "equivalent_wavevectors": 4, "frequency_cm-1": 26, "speed_km_per_s": 2.8, "lifetime_ps": 180, "percent_of_heat": 2.3}, {"branch": 2, "at": "q = (1/11, 1/9, 0)", "equivalent_wavevectors": 4, "frequency_cm-1": 34, "speed_km_per_s": 4.4, "lifetime_ps": 74, "percent_of_heat": 2.2}, {"branch": 3, "at": "q = (0, 1/9, 0)", "equivalent_wavevectors": 2, "frequency_cm-1": 47, "speed_km_per_s": 7.2, "lifetime_ps": 49, "percent_of_heat": 2.2}, {"branch": 3, "at": "q = (0, 1/9, 1/9)", "equivalent_wavevectors": 4, "frequency_cm-1": 72, "speed_km_per_s": 7.2, "lifetime_ps": 26, "percent_of_heat": 2.1}, {"branch": 1, "at": "q = (1/11, 0, 0)", "equivalent_wavevectors": 2, "frequency_cm-1": 24, "speed_km_per_s": 3.9, "lifetime_ps": 140, "percent_of_heat": 1.9}], "heat_capacity_weighted_anharmonic_linewidth_percent_of_frequency": 1.4, "cubic_forces_at_classical_thermal_displacements_percent_of_harmonic": 14, "four_phonon_percent_of_heat_carrying_phonons_scattering": 5, "tunnelling_percent_of_conductivity": 3}, "structure": {"cell": {"a": 4.539, "b": 5.695, "c": 5.111, "beta": 90.96}, "sites": [["Rh", "2e", 0, 0.1445, 0.25], ["Nb", "2f", 0.5, 0.6684, 0.25], ["O", "4g", 0.2337, 0.1171, 0.9175], ["O", "4g", 0.2729, 0.3894, 0.4232]], "relaxed_in": "r²SCAN", "starting_structure": "a calculated one from the Alexandria database"}, "ground_state": {"method": "r²SCAN", "program": "dft", "energy_above_hull_meV_per_atom": 32, "magnetic_order": "none"}, "notes_on_the_results": {"notes": ["The direction of the lowest principal value lies along b.", "The conductivity would be 5% higher without four-phonon scattering, and unchanged in the relaxation-time approximation.", "Our own correction for the longest sound waves, which phono3py's mesh samples poorly, gives 13% of the conductivity.", "The grains' walls are taken to scatter every phonon. The conductivity in grains includes 0.40 W/(m K) of tunnelling, which was calculated again with the walls' scattering added to the modes' widths. The values by axis within one grain include tunnelling.", "By the fitted force constants, the lowest optical mode at Γ is 129 cm⁻¹, moving the atoms mostly along a, with 89% of its kinetic energy on Nb; and the lowest mode of the waves that double the cell, at q = (0, 1/2, 0), is 67 cm⁻¹, moving the atoms mostly along a, with 60% of its kinetic energy on Nb, 29% on Rh and 11% on O. A mode can be low because its atoms are heavy, so these shares needn't show which atom is held most loosely.", "A separate calculation of its harmonic spectrum, by frozen waves, found no imaginary mode at its own wavevectors.", "The remaining notes are on the crystal's structure and ground state.", "The crystal lies 32 meV per atom above another structure of this formula, one from our own calculations in space group P-42_1m.", "In our tests on compounds of Rh, Ir, Pd, Pt or Au with oxygen or a halogen, so narrow a gap in r²SCAN was typically 45 to 65% narrower than HSE06's, which may itself be too wide."]}, "run_times": {"this_property": ["Drawing of randomly displaced supercells: 1 s on 4 vCPUs (Intel Xeon).", "r²SCAN single point, 98 runs: from 9 s (36 atoms, 24 k-points) to 49 s (60 atoms, 3×3×3 k-mesh) on 16 vCPUs (Intel Xeon), summing to 30 min.", "r²SCAN single point, 24 runs (36 atoms): from 27 s to 37 s (both of those: 18 k-points) on 4 vCPUs (Intel Xeon), summing to 13 min.", "r²SCAN DFPT permittivity and Born charges with their ground state (12 atoms, 160 k-points, further k-points of its own for the field's response): 34 s on 16 vCPUs (Intel Xeon).", "phono3py and FourPhonon, phonon Boltzmann transport with three-phonon scattering and randomly sampled four-phonon processes, after a fit of force constants to given forces (12 atoms, 891 three-phonon q-points): 10 min on 16 vCPUs (AMD EPYC).", "Together these used 12 vCPU-hours."]}}